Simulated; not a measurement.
{"formula": "Nb6NiGa", "space_group": "Pm-3", "property": "magnetic ground state among collinear orders", "method": {"name": "r²SCAN", "program": "dft", "known_error": "On metals of V to Ni other than oxides and halides in our tests, it told rightly whether a magnet has a net moment or is an antiferromagnet in 82 of 96, made strong magnets' net moments 14% too large on average, and gave moments to 13 of 22 that have no magnetic order. Its competing phases and elements may have used any of our builds. Put on one zero, their energies agreed within 0.13 meV per atom in nine of ten, but about one magnetic run in fifty ended in another state."}, "notes": ["The moments are spins alone, and a site's is that within a sphere whose radius is about 0.4 of its atom's shortest bond.", "The polarisation is averaged over about 0.1 eV.", "Moments that are too large can reverse the polarisation's sign, as they do in iron.", "In our tests r²SCAN made most magnetic metals' net moments too large, a few by over half. A weak moment can be several times too large, and even a large one may not be real."], "caution": "Some of these results are doubtful; see the notes after them.", "structure": {"cell": {"a": 5.117}, "sites": [["Nb", "6f", 0.245, 0, 0.5], ["Ni", "1a", 0, 0, 0], ["Ga", "1b", 0.5, 0.5, 0.5]], "relaxed_in": "r²SCAN", "starting_structure": "a calculated one from the Alexandria database"}, "values": {"magnetic_order": "ferromagnetic", "kind_of_order_is_decided_in_this_method": true, "net_moment_μB_per_formula_unit": 1.85, "magnetisation_T": 0.16, "site_moments_μB": {"Nb": 0.13, "Ni": 0.5}, "spin_polarisation_at_fermi_level_percent": 6, "list_of_orders": [{"order": "parallel spins", "energy_meV_per_magnetic_atom": 0}, {"order": "spins opposed in 1/6 of the Ni–Ni pairs at 5.12 Å", "energy_meV_per_magnetic_atom": 28}, {"order": "spins opposed in 1/3 of the Ni–Ni pairs at 5.12 Å (0.3 μB on Ni)", "energy_meV_per_magnetic_atom": 44}, {"order": "no moments", "energy_meV_per_magnetic_atom": 48}]}, "ground_state": {"method": "r²SCAN", "program": "dft", "energy_above_hull_meV_per_atom": 63}, "notes_on_the_results": {"notes": ["By their coarse meshes of k-points, the list's energies can be several meV off.", "This is the lowest state found from six collinear starts. The list's distances and energies, per Ni, are from rougher runs with fewer k-points, on the structure relaxed from parallel spins. With the two compared states relaxed and with the full k-points, the best other state of short period (spins opposed in 1/3 of the pairs at 5.12 Å) lies 36 meV per Ni higher. Most of the moment lies outside the spheres of the atoms that count as magnetic, so these energies aren't couplings between those atoms' spins. An order that turns over less often, as with two layers up and two down, or unevenly, as with one spin in four, lies closer to parallel spins, at +23 meV per Ni with the full k-points, but isn't counted as the best other state."]}}